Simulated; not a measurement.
{"formula": "Ru(TeO3)2", "space_group": "P2_1/c", "property": "band gap and magnetic moments under pressure", "method": {"name": "r²SCAN, from cells of slightly less and more volume with the shape and atoms relaxed, at 0 K", "program": "dft", "known_error": "In our tests of r²SCAN on nine mostly stiff crystals without moments, the gap's dE/d ln V was on average 1.0 eV from the measured one and its dE/dP 7 meV per GPa, though a soft crystal's error per GPa can be many times that, and those tests say nothing of a magnet's slopes."}, "notes": ["The slopes leave out spin–orbit coupling, which can change them.", "The remaining notes are on the crystal's structure and ground state.", "The magnetic orders were compared without spin–orbit coupling, which is strong on Ru, and can change which is lowest.", "r²SCAN can choose the wrong magnetic order, or give one to a crystal that really has none."], "caution": "Some of these results are doubtful; see the notes after them.", "structure": {"cell": {"a": 5.402, "b": 7.105, "c": 9.17, "beta": 123.76}, "sites": [["Ru", "2a", 0, 0, 0], ["Te", "4e", 0.3122, 0.1585, 0.7903], ["O", "4e", 0.1869, 0.0881, 0.2468], ["O", "4e", 0.2757, 0.7145, 0.5845], ["O", "4e", 0.3067, 0.1516, -0.0032]], "relaxed_in": "r²SCAN", "starting_structure": "a calculated one from the Open Quantum Materials Database"}, "values": {"gap_slope_with_pressure_meV_per_GPa": 34.2, "gap_slope_with_log_volume_eV": -0.97, "least_direct_gap_slope_with_log_volume_eV": -0.97, "log_moment_slope_with_log_volume": 0.01, "hydrostatic_bulk_modulus_GPa": 28.4}, "ground_state": {"method": "r²SCAN", "program": "dft", "energy_above_hull_meV_per_atom": 39, "band_gap_eV": 0.69, "band_gap_with_spin_orbit_eV": 0.68, "magnetic_order": "antiferromagnetic"}, "notes_on_the_results": {"notes": ["With 2% less and more volume (steps of 0.02 in ln V), and the shape and atoms relaxed, in the same magnetic order, the pressure changes by +0.59 and −0.55 GPa, which is a bulk modulus of 28.4 GPa. Each 1% of volume changes a by 0.11%, b by 0.54% and c by 0.37%, and the angles too.", "The r²SCAN gap changes by +19 meV when squeezed and by −20 meV when stretched, so dE/d ln V is −0.97 eV and dE/dP is 34.2 meV per GPa.", "The gap stays direct, so the least direct gap has nearly the same slope.", "The integral of the spin density's size, which is 0.23 μB per atom, changes by −0.03% when squeezed and by +0.02% when stretched, so d ln m/d ln V is 0.01.", "A slope of under 1 eV in the volume is within the method's error, so even its sign is unsure.", "The remaining notes are on the crystal's structure and ground state.", "Without a U, the gap in r²SCAN of a compound with moments on an open d shell can be several times too narrow."]}, "run_times": {"this_property": ["r²SCAN relaxation in a fixed cell, 9 runs (36 atoms, 72 k-points, spin-polarised): from 43 s (2 steps) to 1.8 min (7 steps) on 16 vCPUs (AMD EPYC), summing to 11 min.", "r²SCAN single point with band energies, 3 runs (36 atoms, 72 k-points, bands at 42 k-points, spin-polarised): 39 to 66 s each on 16 vCPUs (AMD EPYC), summing to 2.7 min.", "Together these used 3.7 vCPU-hours."]}}